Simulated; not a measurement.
{"formula": "GdScO3", "space_group": "Pnma", "property": "core-level shift in X-ray photoemission", "of": {"line": "Sc 2p", "reference": "scandium, in space group 194"}, "method": {"name": "r²SCAN without spin–orbit coupling, with a core electron taken out of one atom in a supercell of 80 atoms, and the valence electrons relaxed (ΔSCF). Our own script subtracts the reference crystal's result", "program": "VASP 6.6.1, with our DFT code and pydefect 0.10.1 for a charged supercell's images", "known_error": "Our only tests on magnets were ten lines of Fe, Co, Ni, NiO, Co₃Sn₂S₂, CuBi₂O₄ and VN (to which r²SCAN gives moments), of which divalent Cu's lay 1.5 eV below the measured one, and the others from 0.7 below to 0.4 above, while in ionic oxides without moments most lines were about 1 eV too high."}, "notes": ["The hole leaves the supercell charged. The screening part includes a correction of +0.41 eV for its periodic images, with the electrons' permittivity of 4.9 to 5.2 that our DFT code gives in PBEsol.", "Counted from the valence band's top, as the known error's measurements of such crystals are too, a shift tells as much of that top as of the atom's charge. Counted from the Fermi level, as most spectra are, the line would lie higher by up to that top's real distance from the conduction band. The top is r²SCAN's, whose error differs between kinds of state, so a small shift between two crystals with unlike tops may be the functional's.", "The f states of Gd are treated as ordinary bands, without spin–orbit coupling or a correction for their correlation. If they lie at the valence band's top, the energy, which is counted from there, is less sure than usual.", "A positive shift is a higher binding energy than the reference's. The initial-state part is from the level's depth in the ground state, and the screening part is positive where the hole is screened less well than in the reference. Satellites, vibrations and surfaces are left out.", "The level's depth is from the crystal's own cell, and the screening part from two runs of the supercell with the same settings, with the hole and without. There the hole's atom is a species of its own, and the others may have softer PAW files.", "The reference was calculated at its measured structure.", "The remaining notes are on the crystal's structure and ground state.", "The gap in r²SCAN is typically 20 to 30% too narrow, by our tests.", "r²SCAN can choose the wrong magnetic order, or give one to a crystal that really has none."], "caution": "The crystal's structure or ground state is in some doubt; see the notes after the results.", "structure": {"cell": {"a": 5.75, "b": 7.944, "c": 5.479}, "sites": [["Gd", "4c", 0.0609, 0.25, 0.4819], ["Sc", "4a", 0, 0, 0], ["O", "4c", 0.4498, 0.25, 0.6221], ["O", "8d", 0.1953, 0.5638, 0.6929]], "relaxed_in": "r²SCAN", "starting_structure": "a measured one from the Crystallography Open Database"}, "values": {"binding_energy_from_the_valence_band_top_eV": 397.96, "binding_energy_shift_eV": -0.34, "initial_state_part_eV": -2.95, "screening_part_eV": 2.6, "counted_from": "the valence band's top", "reference_counted_from": "the Fermi level"}, "ground_state": {"method": "r²SCAN", "program": "our DFT code", "energy_above_hull_meV_per_atom": 0, "magnetic_order": "antiferromagnetic"}, "notes_on_the_results": {"notes": ["The spins were started in the crystal's antiferromagnetic order. The reference, scandium, is calculated with no moments allowed, so any shift includes what the moments themselves do.", "The remaining notes are on the crystal's structure and ground state.", "Learned potentials relaxed some other structures of this formula and put them higher, and DFT didn't calculate them, so one may still be lower."]}, "run_times": {"this_property": ["Our DFT code, PBEsol DFPT permittivity and Born charges with their ground state (20 atoms, 36 k-points, 144-point k-mesh for the field's response in a reduced basis, spin-polarised): 2.4 min on 16 vCPUs (AMD EPYC).", "pydefect, image-charge correction: 2 s on 4 vCPUs (AMD EPYC).", "Its runs, timed or not, include those on its reference."]}}